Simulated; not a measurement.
{"formula": "Ca3Si2P4", "space_group": "P2_1/c", "property": "spin–orbit splittings at the band edges", "method": {"name": "r²SCAN with spin–orbit coupling", "program": "dft", "known_error": "In our tests on 11 semiconductors with no atom heavier than tellurium, r²SCAN's split-off energies were typically 5% under the measured ones (in Carrier and Wei, arXiv:cond-mat/0403409), while its gaps are usually too narrow, and its spin splittings have had only one test against measurement (Sakano et al., arXiv:1205.3005)."}, "notes": ["The bands, and so the gap, were made self-consistent with spin–orbit coupling, with no atom moved.", "The crystal has an inversion, which with time reversal keeps every level twofold, so no band's spins are split.", "Coordinates of k are in the reciprocal axes of the conventional cell.", "The remaining notes are on the crystal's structure and ground state.", "The gap in r²SCAN is typically 20 to 30% too narrow, by our tests."], "structure": {"cell": {"a": 7.092, "b": 17.241, "c": 6.931, "beta": 111.77}, "sites": [["Ca", "4e", 0.2168, 0.1837, 0.012], ["Ca", "4e", 0.256, 0.0623, 0.5117], ["Ca", "4e", 0.2613, 0.5581, 0.5046], ["Si", "4e", 0.212, 0.6282, 0.0287], ["Si", "4e", 0.316, 0.7416, 0.9145], ["P", "4e", 0.0102, 0.5615, 0.7563], ["P", "4e", 0.0453, 0.686, 0.2216], ["P", "4e", 0.4927, 0.5681, 0.2389], ["P", "4e", 0.4992, 0.6994, 0.7234]], "relaxed_in": "r²SCAN", "starting_structure": "a calculated one from the Materials Project"}, "values": {"r²SCAN_gap_without_the_coupling_eV": 1.14, "r²SCAN_gap_with_the_coupling_eV": 1.14, "valence_top_at": "Γ", "conduction_bottom_at": "near k = (0.5, 0, −0.48)", "valence_spin_splitting_meV": 0, "valence_spin_splitting_coefficient_α_eV_Å": 0, "conduction_spin_splitting_meV": 0, "conduction_spin_splitting_coefficient_α_eV_Å": 0}, "ground_state": {"method": "r²SCAN", "program": "dft", "energy_above_hull_meV_per_atom": 0, "magnetic_order": "none"}, "notes_on_the_results": {"notes": ["Without the coupling, neither edge is a threefold level that lies clear of the other bands, so no split-off energy is given."]}, "run_times": {"this_property": ["r²SCAN+SOC single point with band energies (36 atoms, 12 k-points, with a search for the band edges over many further k-points): 33 s on 16 vCPUs (AMD EPYC)."]}}